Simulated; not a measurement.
{"formula": "TlMn3Br8", "space_group": "R-3m", "property": "electric field gradients and quadrupole couplings", "method": {"name": "r²SCAN+U+rVV10 (U = 1.7 eV on Mn)", "program": "dft", "known_error": "In our tests on 74 crystals, none a known magnet or with a U, 83 quadrupole couplings lay typically 10% from the measured ones, but small ones can be far off, and in four salts with nearly degenerate d orbitals Fe's Mössbauer splittings were mostly 1.6 to 3 times too large."}, "notes": ["The gradients are for atoms at rest. Vzz is the tensor's principal value of largest size. A coupling is the size of eQVzz/h, for the isotope's tabulated quadrupole moment Q (Stone, IAEA, INDC(NDS)-0833, 2021). A site's number counts its element's sites in the structure's order.", "Spin–orbit coupling is left out, which can move the gradients at and beside Tl. In our tests it moved some heavy elements' by next to nothing, and Bi's in Bi₂Se₃ by over half.", "We haven't compared a gradient at Tl with measurement, so the known error doesn't cover it.", "The gradients are those of the magnetic state, whose order, uneven filling of the orbitals or slight distortion can give a site a gradient or an asymmetry that the structure's symmetry forbids. Where it makes a site's atoms differ, the largest is given. An NQR line leaves out the hyperfine field of that order, which would split it.", "The remaining notes are on the crystal's structure and ground state.", "r²SCAN+U+rVV10 can choose the wrong magnetic order, or give one to a crystal that really has none."], "caution": "Some of these results are doubtful; see the notes after them.", "structure": {"cell": {"a": 7.952, "c": 18.76}, "sites": [["Tl", "3a", 0, 0, 0], ["Mn", "9e", 0.5, 0, 0], ["Br", "6c", 0, 0, 0.2529], ["Br", "18h", 0.1538, 0.8462, 0.584]], "relaxed_in": "r²SCAN+U+rVV10 (U = 1.7 eV on Mn)", "starting_structure": "a calculated one from the Alexandria database"}, "values": {"sites": {"Tl": {"Vzz_1e21_V_per_m2": 4.64, "asymmetry": 0.0}, "Mn": {"Vzz_1e21_V_per_m2": -1.13, "asymmetry": 0.75, "isotope": "55Mn", "quadrupole_coupling_size_MHz": 9.02, "highest_NQR_line_MHz": 2.48}, "Br1": {"Vzz_1e21_V_per_m2": -6.26, "asymmetry": 0.0, "Vzz_axis": "along c", "isotope": "79Br", "quadrupole_coupling_size_MHz": 46.7, "highest_NQR_line_MHz": 23.4}, "Br2": {"Vzz_1e21_V_per_m2": -5.62, "asymmetry": 0.37, "Vzz_axis": "at 48° to its shortest bond (to Mn)", "isotope": "79Br", "quadrupole_coupling_size_MHz": 41.9, "highest_NQR_line_MHz": 21.5}}}, "ground_state": {"method": "r²SCAN+U+rVV10", "program": "dft", "energy_above_hull_meV_per_atom": 52, "magnetic_order": "ferromagnetic", "kind_of_order_is_decided_in_this_method": false}, "notes_on_the_results": {"notes": ["By Löwdin's projections, Br1's p orbital along the axis of Vzz holds 1.89 electrons, and the two across it 1.85 each on average; Br2's p orbital along the axis of Vzz holds 1.87 electrons, and the two across it 1.80 each on average. These counts move charge from anions to cations, so they compare only between sites with like neighbours, and to about 0.03 electron. In our tests an imbalance of under 0.2 electron followed the gradient poorly.", "At Tl and Mn, a coarser mesh of k-points may change the gradient by up to a quarter, or by 0.04 × 10²¹ V/m² where it is small.", "The remaining notes are on the crystal's structure and ground state.", "The crystal's relaxation began in space group C2/m with 12 atoms in the primitive cell, and ended within 0.03 Å of the higher symmetry of space group R-3m.", "The magnetic order is undecided, since the lowest states are too close to rank with confidence.", "The electrons with a U may settle in several states, and this is the lowest that a search found in this cell.", "The ground state's Fermi level lies about 0.4 eV below a gap of about 2.3 eV, with 1 hole between them for every 12 atoms.", "The crystal comes out as a metal with its U, which suits insulators: a U favours moments, and an order of charges or orbitals that would open a gap can be missed."]}, "run_times": {"this_property": ["r²SCAN+U+rVV10 single point with electric field gradients, 2 runs (12 atoms, spin-polarised): 92 s (294 k-points) and 3.9 min (8×8×8 k-mesh) on 16 vCPUs (Intel Xeon).", "r²SCAN+U+rVV10 single point (12 atoms, 320 k-points, spin-polarised): 1.9 min on 16 vCPUs (Intel Xeon).", "Together these used 1.9 vCPU-hours."]}}